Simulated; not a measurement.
{"formula": "Tl(HF)2(AsF6)F2", "space_group": "P2_1/c", "property": "band gap", "method": {"name": "HSE06, without phonons or spin–orbit coupling, but for the values that name the coupling", "program": "dft", "known_error": "In our tests on 150 semiconductors to which it gave 1 to 4 eV, HSE06 missed the measured gap by 0.3 eV on average, and was up to about 1 eV too narrow in ionic ones."}, "notes": ["The change that spin–orbit coupling makes to the gap is from HSE06 made self-consistent with it."], "values": {"band_gap_eV": 3.95, "gap_type": "direct", "valence_top_at": "Γ", "conduction_bottom_at": "Γ", "least_direct_gap_eV": 3.95, "band_gap_with_spin_orbit_eV": 3.91, "least_direct_gap_with_spin_orbit_eV": 3.91}, "structure": {"cell": {"a": 5.613, "b": 5.45, "c": 21.682, "beta": 94.58}, "sites": [["Tl", "4e", 0.2429, 0.1313, 0.224], ["As", "4e", 0.4949, 0.7207, 0.1], ["H", "4e", -0.0071, 0.2207, 0.1012], ["H", "4e", 0.0945, 0.7822, 0.4891], ["F", "4e", 0.0342, 0.6569, 0.3573], ["F", "4e", 0.0298, 0.1853, 0.5427], ["F", "4e", 0.0695, 0.036, 0.7463], ["F", "4e", 0.2581, 0.699, 0.5463], ["F", "4e", 0.2906, 0.5817, 0.1449], ["F", "4e", 0.2775, 0.1661, 0.3413], ["F", "4e", 0.3098, 0.1231, 0.9419], ["F", "4e", 0.4358, 0.4948, 0.6389], ["F", "4e", 0.4231, 0.6908, 0.7615], ["F", "4e", 0.4521, 0.5511, 0.9355]], "relaxed_in": "r²SCAN+rVV10", "starting_structure": "a measured one from the Crystallography Open Database"}, "ground_state": {"method": "r²SCAN+rVV10", "program": "dft", "energy_above_hull_meV_per_atom": 0, "band_gap_eV": 2.8, "band_gap_with_spin_orbit_eV": 2.76, "magnetic_order": "none"}, "notes_on_the_results": {"notes": ["The remaining notes are on the crystal's structure and ground state.", "Its volume ends 6% smaller than in the measured structure from which it began. The calculation leaves out thermal and zero-point expansion."]}, "run_times": {"this_property": ["HSE06 single point with band energies (56 atoms, 18 k-points, bands at 7 k-points): 46 s on 32 vCPUs (AMD EPYC).", "HSE06 single point (56 atoms, 9 k-points): 24 s on 16 vCPUs (AMD EPYC).", "HSE06+SOC single point (56 atoms, 9 k-points): 1.9 min on 32 vCPUs (AMD EPYC).", "Together these used 91 vCPU-minutes."]}}